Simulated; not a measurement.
{"formula": "CaFe4(PO4)4", "space_group": "P-1", "property": "altermagnetism and spin splitting", "method": {"name": "r²SCAN+U (U = 2.5 eV on Fe)", "program": "dft", "known_error": "Its classing of a given order agreed with a second analysis for all 137 antiferromagnets in our tests, so it is as sure as the calculated order and structure."}, "notes": ["The remaining notes are on the crystal's structure and ground state.", "In our tests on oxides, the gap in r²SCAN with a U missed measured ones by 0.5 eV on average, and was about as often too wide as too narrow.", "r²SCAN+U can choose the wrong magnetic order, or give one to a crystal that really has none."], "structure": {"cell": {"a": 5.398, "b": 7.743, "c": 8.493, "alpha": 81.75, "beta": 88.9, "gamma": 74.87}, "sites": [["Ca", "1a", 0, 0, 0], ["Fe", "2i", 0.1346, 0.2783, 0.4708], ["Fe", "2i", 0.4293, 0.3232, 0.9602], ["P", "2i", 0.1369, 0.6473, 0.201], ["P", "2i", 0.295, 0.8596, 0.6846], ["O", "2i", 0.0643, 0.5711, 0.3702], ["O", "2i", 0.0835, 0.757, 0.6845], ["O", "2i", 0.1101, 0.275, 0.9029], ["O", "2i", 0.1873, 0.0559, 0.6081], ["O", "2i", 0.2677, 0.8012, 0.198], ["O", "2i", 0.3292, 0.5018, 0.1247], ["O", "2i", 0.3574, 0.8613, 0.8602], ["O", "2i", 0.4753, 0.2392, 0.4044]], "relaxed_in": "r²SCAN+U (U = 2.5 eV on Fe)", "starting_structure": "a calculated one from the Materials Project"}, "values": {"is_altermagnet": false, "largest_spin_moment_within_a_sphere_μB": 3.89}, "ground_state": {"method": "r²SCAN+U", "program": "dft", "energy_above_hull_meV_per_atom": 71, "magnetic_order": "antiferromagnetic"}, "notes_on_the_results": {"notes": ["In the calculated order, spins are parallel out to 3.19 Å, and opposed in all of the Fe1–Fe1 pairs at 3.46 Å and in all of the Fe1–Fe2 pairs at 4.57 Å. An element's sites are numbered as they come in the structure. The real crystal's pattern can be another.", "It isn't an altermagnet, since a translation takes one spin's atoms to the other's, which makes the two spins' bands the same at every k-point. None of the orders that were searched is one.", "The remaining notes are on the crystal's structure and ground state.", "The crystal's relaxation began in space group P1 with 25 atoms in the primitive cell, and ended within 0.03 Å of the higher symmetry of space group P-1."]}}